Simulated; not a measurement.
{"formula": "SmCoGe", "space_group": "Pnma", "property": "magnetic ground state among collinear orders", "method": {"name": "r²SCAN", "program": "our DFT code", "known_error": "On metals of V to Ni other than oxides and halides in our tests, it told rightly whether a magnet has a net moment or is an antiferromagnet in 82 of 96, made strong magnets' net moments 14% too large on average, and gave moments to 13 of 22 that have no magnetic order. Its competing phases and elements may have used one too. Put on one zero, their energies agreed within 0.13 meV per atom in nine of ten, but about one magnetic run in fifty ended in another state."}, "notes": ["The moments are spins alone, and a site's is that within a sphere whose radius is about 0.4 of its atom's shortest bond.", "A real form can lie above another if it is made at high pressure or temperature. DFT can also misrank two forms, as r²SCAN puts rutile above anatase, and hcp Co above bcc.", "Sm is calculated as trivalent, with its 4f electrons held in the core, so their moment and levels are left out. Its PAW file is pslibrary's, regenerated with an added f projector that was set by agreement with VASP.", "r²SCAN puts the magnetic metals Cr, Fe and Co too low in energy beside many of their compounds, so one that has been made can seem unstable, most of all where that element is among its competing phases.", "r²SCAN can give a metal moments that are too large, or that the real one lacks, and can choose the wrong order."], "caution": "Some of these results are doubtful; see the notes after them.", "structure": {"cell": {"a": 7.238, "b": 4.389, "c": 6.997}, "sites": [["Sm", "4c", 0.026, 0.25, 0.1948], ["Co", "4c", 0.3491, 0.25, 0.929], ["Ge", "4c", 0.1955, 0.25, 0.6053]], "relaxed_in": "r²SCAN", "starting_structure": "a calculated one from the Materials Project"}, "values": {"magnetic_order_without_4f_moments": "antiferromagnetic", "kind_of_order_is_decided_in_this_method": true, "net_moment_without_4f_moments_μB_per_formula_unit": 0.0, "site_moments_without_4f_moments_μB": {"Co": [1.45, -1.45]}, "list_of_orders": [{"order": "the ground state's order (spins opposed in none of the Co–Co pairs at 3.28 Å, all at 4.43 Å and all at 4.46 Å)", "energy_meV_per_magnetic_atom": -54}, {"order": "spins opposed in half of the Co–Co pairs at 3.28 Å, half at 4.43 Å and none at 4.46 Å", "energy_meV_per_magnetic_atom": -43}, {"order": "spins opposed in half of the Co–Co pairs at 3.28 Å, half at 4.43 Å and all at 4.46 Å", "energy_meV_per_magnetic_atom": -42}, {"order": "spins opposed in half of the Co–Co pairs at 3.28 Å, half at 4.43 Å and half at 4.46 Å", "energy_meV_per_magnetic_atom": -42}, {"order": "parallel spins", "energy_meV_per_magnetic_atom": 0}, {"order": "spins opposed in all of the Co–Co pairs at 3.28 Å, all at 4.43 Å and none at 4.46 Å", "energy_meV_per_magnetic_atom": 9.5}]}, "ground_state": {"method": "r²SCAN", "program": "our DFT code", "energy_above_hull_meV_per_atom": 59}, "notes_on_the_results": {"notes": ["By their coarse meshes of k-points, the list's energies can be several meV off.", "Another structure of this formula, one built by analogy with a form of CeCoGe, in space group P4/nmm, lies 47 meV per atom below the crystal.", "Spins are parallel out to 3.25 Å, and opposed in all of the Co–Co pairs at 4.37 Å and in half at 4.40 Å. The spins form (100) layers 1.4 to 2.2 Å apart, two up and two down.", "This is the lowest state found from 14 collinear starts. The list's distances and energies, per Co, are from rougher runs with fewer k-points, on the structure relaxed from parallel spins. With the two compared states relaxed and with the full k-points, this state lies 67 meV per Co below parallel spins. The list leaves out further states, from −29 up.", "By our own fit to the orders' energies, the couplings compete. So a non-collinear order, which this search leaves out, may be lower."]}}